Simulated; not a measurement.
{"formula": "InAlS3", "space_group": "Cmc2_1", "property": "electric field gradients and quadrupole couplings", "method": {"name": "r²SCAN+rVV10", "program": "dft", "known_error": "In our tests on 74 crystals, 83 quadrupole couplings of various elements lay typically 10% from the measured ones, and within 25% four times in five, though small ones can be far off."}, "notes": ["The gradients are for atoms at rest. Vzz is the tensor's principal value of largest size. A coupling is the size of eQVzz/h, for the isotope's tabulated quadrupole moment Q (Stone, IAEA, INDC(NDS)-0833, 2021). A site's number counts its element's sites in the structure's order.", "Spin–orbit coupling is left out, which can move the gradients at and beside In. In our tests it moved some heavy elements' by next to nothing, and Bi's in Bi₂Se₃ by over half.", "The remaining notes are on the crystal's structure and ground state.", "The gap in r²SCAN+rVV10 is typically 20 to 30% too narrow, by our tests."], "caution": "Some of these results are doubtful; see the notes after them.", "values": {"sites": {"In": {"Vzz_1e21_V_per_m2": 12.2, "asymmetry": 0.68, "isotope": "115In", "quadrupole_coupling_size_MHz": 228, "highest_NQR_line_MHz": 36.6}, "Al": {"Vzz_1e21_V_per_m2": 0.86, "asymmetry": 0.23, "Vzz_axis": "at 52° to its shortest bond (to S)", "isotope": "27Al", "quadrupole_coupling_size_MHz": 3.04, "highest_NQR_line_MHz": 0.902}, "S1": {"Vzz_1e21_V_per_m2": -9.81, "asymmetry": 0.94, "isotope": "33S", "quadrupole_coupling_size_MHz": 16.5, "highest_NQR_line_MHz": 9.36}, "S2": {"Vzz_1e21_V_per_m2": 1.8, "asymmetry": 0.53, "isotope": "33S", "quadrupole_coupling_size_MHz": 3.02, "highest_NQR_line_MHz": 1.58}, "S3": {"Vzz_1e21_V_per_m2": -5.28, "asymmetry": 0.01, "isotope": "33S", "quadrupole_coupling_size_MHz": 8.87, "highest_NQR_line_MHz": 4.43}}}, "structure": {"cell": {"a": 3.756, "b": 18.111, "c": 6.151}, "sites": [["In", "4a", 0, 0.1163, 0], ["Al", "4a", 0, 0.3294, 0.0484], ["S", "4a", 0, 0.1085, 0.3883], ["S", "4a", 0, 0.2328, 0.7684], ["S", "4a", 0, 0.4346, 0.2968]], "relaxed_in": "r²SCAN+rVV10", "starting_structure": "a calculated one from the Alexandria database"}, "ground_state": {"method": "r²SCAN+rVV10", "program": "dft", "energy_above_hull_meV_per_atom": 77, "magnetic_order": "none"}, "notes_on_the_results": {"notes": ["By Löwdin's projections, Al's p orbital along the axis of Vzz holds 0.54 electrons, and the two across it 0.56 each on average. These counts move charge from anions to cations, so they compare only between sites with like neighbours, and to about 0.03 electron. In our tests an imbalance of under 0.2 electron followed the gradient poorly.", "Where the asymmetry is near 1, Vzz's sign and axis say little.", "The remaining notes are on the crystal's structure and ground state.", "Another structure of this formula, one from the Materials Project in space group P6_1, lies 73 meV per atom below the crystal."]}, "run_times": {"this_property": ["r²SCAN+rVV10 single point with electric field gradients (10 atoms, 200 k-points): 19 s on 4 vCPUs (AMD EPYC).", "r²SCAN+rVV10 single point (10 atoms, 200 k-points): 25 s on 4 vCPUs (AMD EPYC).", "Together these used 2.9 vCPU-minutes."]}}